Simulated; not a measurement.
{"formula": "SrZr(BO3)2", "space_group": "R-3", "property": "refractive index and optical absorption", "method": {"name": "r²SCAN by independent particles, moved to HSE06's gap, without excitons, local fields, phonons or spin–orbit coupling", "program": "dft", "known_error": "In our tests on 54 crystals with direct gaps over 1.2 eV, it missed the refractive index measured below the gap by 3% on average, while Abbe numbers were about a quarter too high, and absorption near the edge was often only half the measured."}, "notes": ["The onsets share the error of HSE06's gap. In our tests on 19 crystals other than halides to which it gave over 6 eV, HSE06 missed the measured gap, mostly an edge of absorption, by 0.65 eV on average, and was usually too narrow.", "Coordinates of k are in the reciprocal axes of the conventional cell.", "The remaining notes are on the crystal's structure and ground state.", "The gap in r²SCAN is typically 20 to 30% too narrow, by our tests."], "structure": {"cell": {"a": 5.049, "c": 16.655}, "sites": [["Sr", "3a", 0, 0, 0], ["Zr", "3b", 0, 0, 0.5], ["B", "6c", 0, 0, 0.2401], ["O", "18f", 0.0375, 0.4268, 0.908]], "relaxed_in": "r²SCAN", "starting_structure": "a calculated one, made by putting other elements into a structure from the Materials Project or the Crystallography Open Database and relaxing it with the learned potential PET-OMat"}, "values": {"refractive_index_at_long_wavelengths": 1.75, "electronic_permittivity": 3.08, "refractive_index_at_589_nm": 1.78, "refractive_index_at_589_nm_by_polarisation": {"across c": 1.8, "along c": 1.72}, "birefringence_at_long_wavelengths": 0.075, "birefringence_at_589_nm": 0.079, "abbe_number": 52, "onset_of_direct_absorption_at_1_per_μm_eV": 6.51, "onset_above_band_gap_eV": 0.02, "onset_of_direct_absorption_at_10_per_μm_eV": 6.79, "direct_absorption_at_589_nm_per_μm": 0, "efficiency_of_an_ideal_solar_cell_0.5_μm_thick_by_direct_absorption_percent": 0.0}, "ground_state": {"method": "r²SCAN", "program": "dft", "energy_above_hull_meV_per_atom": 0, "magnetic_order": "none"}, "notes_on_the_results": {"notes": ["Every transition is moved up by 1.22 eV, which makes the least direct gap 6.49 eV, as in HSE06. That is also its band gap.", "The transition across r²SCAN's least direct gap, at the zone-boundary point k = (0, 0.5, 1), is weak: its Kane energy 2|p|²/m is 0.40 eV, as a mean over polarisations (0.38 across c and 0.42 along c). The first transition at that point whose mean Kane energy is 1 eV or more lies 1.35 eV higher.", "The polarisations' onsets lie close together: their spread, from where one reaches 1 per μm to where all do, is 0.01 eV.", "Up to 13 eV, the mean ε₂, smoothed, has 5 peaks, of which the lowest in energy and the most prominent are 2.8 at 7.1 eV, 3.8 at 7.9 eV, 3.8 at 11.1 eV and 3.2 at 12.5 eV."]}, "run_times": {"this_property": ["HSE06 single point with band energies (10 atoms, 50 k-points, bands at 3 k-points): 9 s on 16 vCPUs (AMD EPYC).", "r²SCAN single point with independent-particle optics, 2 runs (10 atoms, 196 k-points): 11 s (1 k-point for the optics, 29 empty bands) and 1.9 min (39 empty bands) on 4 vCPUs (AMD EPYC).", "Together these used 11 vCPU-minutes."]}}